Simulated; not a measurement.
{"formula": "NiNb3(PO4)6", "space_group": "P1", "property": "relaxed structure and formation energy", "method": {"name": "r²SCAN+U (U = 2.4 eV on Ni)", "program": "dft", "known_error": "On oxides and halides with a U in our tests, it missed measured formation enthalpies by 0.03 eV per atom and volumes by 1% on average. Its competing phases and elements may have used any of our builds. Put on one zero, their energies agreed within 0.13 meV per atom in nine of ten, but about one magnetic run in fifty ended in another state."}, "notes": ["A learned potential took the relaxation's first steps, and DFT finished it. No distortion of lower symmetry was looked for, except any that an order of spins or orbitals brings, so the crystal may be unstable against one.", "The hull is built from a list of measured and predicted phases of these elements, in the same method. Most of those were relaxed by a learned potential and then loosely by DFT, which in a few left the potential's cell as it was.", "The energies of the metals with a U, and of O₂, F₂ and Cl₂, each have a shift that is fitted to measured formation enthalpies.", "A label such as Nb1 counts that element's sites, in the structure's order.", "The formation energy is relative to Ni's fitted energy, bcc Nb, black P (measured enthalpies usually start from red P or else from white P, which lies higher) and O₂'s fitted energy.", "In our tests on oxides, the gap in r²SCAN with a U missed measured ones by 0.5 eV on average, and was about as often too wide as too narrow.", "r²SCAN+U can choose the wrong magnetic order, or give one to a crystal that really has none.", "With a U, an order of the d orbitals can distort a crystal far more than it really does."], "caution": "Some of these results are doubtful; see the notes after them.", "structure": {"cell": {"a": 8.495, "b": 8.541, "c": 8.846, "alpha": 61.44, "beta": 89.73, "gamma": 60.43}, "sites": [["Ni", "1a", 0, 0, 0], ["Nb", "1a", 0.2113, 0.5693, 0.645], ["Nb", "1a", 0.4933, 0.0089, 0.4874], ["Nb", "1a", 0.7068, 0.5782, 0.1316], ["P", "1a", 0.1033, 0.0702, 0.2999], ["P", "1a", 0.3087, 0.07, 0.8205], ["P", "1a", 0.373, 0.5144, 0.3063], ["P", "1a", 0.6125, 0.5014, 0.8136], ["P", "1a", 0.8243, 0.8029, 0.3036], ["P", "1a", 0.8824, 0.8064, 0.8145], ["O", "1a", 0.0707, 0.669, 0.7883], ["O", "1a", 0.1199, 0.0479, 0.1401], ["O", "1a", 0.1361, 0.8725, 0.4735], ["O", "1a", 0.1486, 0.0383, 0.8392], ["O", "1a", 0.1965, 0.682, 0.1516], ["O", "1a", 0.2575, 0.2845, 0.7946], ["O", "1a", 0.2603, 0.1006, 0.337], ["O", "1a", 0.3512, 0.4968, 0.4858], ["O", "1a", 0.3524, 0.0823, 0.6469], ["O", "1a", 0.4413, 0.2932, 0.3397], ["O", "1a", 0.4446, 0.4808, 0.7864], ["O", "1a", 0.4932, 0.8901, 0.9791], ["O", "1a", 0.5435, 0.5367, 0.2787], ["O", "1a", 0.5571, 0.7171, 0.6418], ["O", "1a", 0.5988, 0.5355, 0.9715], ["O", "1a", 0.6358, 0.9267, 0.3354], ["O", "1a", 0.7238, 0.9265, 0.6409], ["O", "1a", 0.7997, 0.323, 0.8406], ["O", "1a", 0.8134, 0.6493, 0.2657], ["O", "1a", 0.8418, 0.9718, 0.1501], ["O", "1a", 0.8549, 0.6417, 0.9682], ["O", "1a", 0.8743, 0.9679, 0.8453], ["O", "1a", 0.913, 0.2703, 0.2651], ["O", "1a", 0.9825, 0.659, 0.4823]], "relaxed_in": "r²SCAN+U (U = 2.4 eV on Ni)", "before_relaxation": {"source": "a calculated one from the Materials Project", "space_group": "R3", "cell": {"a": 8.804, "c": 22.314}, "sites": [["Ni", "3a", 0, 0, 0], ["Nb", "3a", 0, 0, 0.2168], ["Nb", "3a", 0, 0, 0.4984], ["Nb", "3a", 0, 0, 0.7165], ["P", "9b", 0.0011, 0.2803, 0.1051], ["P", "9b", 0.0077, 0.7165, 0.6077], ["O", "9b", 0.0211, 0.8274, 0.5515], ["O", "9b", 0.0285, 0.199, 0.7663], ["O", "9b", 0.0298, 0.8298, 0.2661], ["O", "9b", 0.0315, 0.2046, 0.0494], ["O", "9b", 0.1602, 0.4687, 0.116], ["O", "9b", 0.1625, 0.6925, 0.3298], ["O", "9b", 0.1625, 0.4705, 0.8296], ["O", "9b", 0.1663, 0.6954, 0.6123]]}}, "values": {"formation_energy_eV_per_atom": -2.541, "energy_above_hull_meV_per_atom": 12, "band_gap_eV": 0.51, "gap_is_direct": true, "least_direct_gap_eV": 0.51, "density_g_per_cm3": 3.22, "volume_Å3_per_atom": 13.74, "magnetic_order": "ferromagnetic", "kind_of_order_is_decided_in_this_method": false, "net_moment_μB_per_formula_unit": 1.0, "dimensions_of_bonding": 3, "is_polar": true, "nearest_neighbours_Å": {"P–O": 1.47, "Ni–O": 1.9, "Nb–O": 1.93}, "neighbours": {"Ni": "6 O at 1.90 to 2.04 Å [NiO₆ octahedron]", "Nb1, Nb2 and Nb3": "6 O at 1.93 to 2.01 Å [NbO₆ octahedron, angles 85 to 96°]", "P1, P2, P3, P4, P5 and P6": "4 O at 1.47 to 1.55 Å", "O1, O3, O6, O7, O8, O9, O10, O11, O12, O13, O14, O15, O16, O17, O19, O21, O23 and O24": "1 P at 1.53 to 1.55 Å and 1 Nb at 1.93 to 2.01 Å (P–O–Nb 147 to 161°)", "O2, O4, O5, O18, O20 and O22": "1 P at 1.47 to 1.51 Å and 1 Ni at 1.90 to 2.04 Å (P–O–Ni 138 to 145°)"}, "lowest_mixture_of_other_formulas": [{"formula": "Nb5O2(PO4)7", "space_group": "C2/c", "share_of_atoms": 0.618, "formation_energy_eV_per_atom": -2.718}, {"formula": "NiP2O6", "space_group": "C2/c", "share_of_atoms": 0.265, "formation_energy_eV_per_atom": -2.215, "structure_is_from": "the Materials Project"}, {"formula": "NbO(PO4)", "space_group": "P2_1/c", "share_of_atoms": 0.103, "formation_energy_eV_per_atom": -2.8, "structure_is_from": "the Materials Project"}, {"formula": "O2", "share_of_atoms": 0.015}], "energy_above_that_mixture_meV_per_atom": 12}, "notes_on_the_results": {"notes": ["The crystal's relaxation began in space group R3 with 34 atoms in the primitive cell, and didn't keep that symmetry.", "Through its 6 O, Ni shares corners with 6 P. Through its 6 O, each Nb shares corners with 6 P. Through its 4 O, each P shares corners with 1 Ni and 3 Nb.", "Without a learned potential's first steps, DFT ends in a similar structure, which isn't clearly lower.", "No other structure of this formula was found to lie lower.", "The magnetic order is undecided, since the lowest states are too close to rank with confidence. The spins lie 8.5 Å or more apart and hardly couple, so they would be paramagnetic at all but the lowest temperatures.", "The starting structure's symmetry leaves electrons in a partly filled degenerate level, so strains that split it were tried too, and led to this state.", "Occupations of the d shells' natural orbitals, out of 1 for each spin, with U = 2.4 eV on Ni: Ni, majority 1.00 × 3, 0.99, 0.62 and minority 1.00 × 3, 0.24, 0.18.", "The electrons with a U may settle in several states, and this is the lowest that a search found in this cell. The orbitals with a U have less symmetry than the starting structure, and the atoms were free to follow.", "The band gap is direct, at a point near k = (0, 0.36, 0). Both edges of the gap belong to the majority spin. The valence bands are as high at a point near k = (0.24, −0.19, 0), to within 0.01 eV. The conduction bands are as low at the zone-boundary point k = (0, 0.5, 0), to within 0.01 eV. Here k is in the reciprocal axes of the conventional cell."]}, "run_times": {"relaxation_and_ground_state": ["The learned potential PET-OMat, first guess at the structure, which DFT may not use (34 atoms): 11 s on 4 vCPUs (AMD EPYC).", "r²SCAN+U single point, 48 runs: from 13 s (34 atoms, 4×4×4 k-mesh, light settings) to 3.8 min (68 atoms, 48 k-points, spin-polarised) on 16 vCPUs (AMD EPYC), summing to 57 min.", "r²SCAN+U search for the lowest filling of the orbitals, 6 runs (34 atoms, spin-polarised, light settings): from 76 s (8 k-points) to 10 min (9 k-points) on 4 vCPUs (AMD EPYC), summing to 34 min.", "r²SCAN+U relaxation (34 atoms, 98 k-points, spin-polarised, 12 steps): 13 min on 16 vCPUs (AMD EPYC).", "r²SCAN+U single point, 8 runs (spin-polarised): from 34 s (34 atoms, 25 k-points) to 13 min (136 atoms, 16 k-points, light settings) on 16 vCPUs (AMD EPYC), summing to 28 min.", "r²SCAN+U relaxation, 10 runs (spin-polarised): from 54 s (34 atoms, 3×3×3 k-mesh, 6 steps) to 12 min (34 atoms, 108 k-points, 20 steps) on 16 vCPUs, summing to 42 min.", "r²SCAN+U single point with band energies, 3 runs (34 atoms, 108 k-points, spin-polarised): from 95 s (bands at 15 k-points) to 2.9 min (bands at 197 k-points) on 16 vCPUs (AMD EPYC), summing to 6.8 min.", "Together these used 41 vCPU-hours."]}}